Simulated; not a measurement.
{"series": "Exchange of X in Ta(NtBu)X3 with SiH4, giving the hydride and SiH3–X, in the gas", "what_changes": "the ligand X", "about": "These values are gathered from the members' own records, and the series may have further members that aren't given here. A pair of members is compared in the methods that have both. The methods disagree on it if two put it in opposite orders, each by more than any stated margin, and it's otherwise too close to tell if one is within that margin. Signs are counted likewise. A percentage is null where the mean size is within the margin. Agreement between methods doesn't show that they're right.", "quantities": [{"quantity": "the reaction's enthalpy at 298 K, in kJ/mol", "methods_and_checks": ["Single points, in Gaussian bases, on PBE0-D3(BJ) structures, with shared vibrational and spin–orbit terms. CCSD(T) is in a triple-zeta basis, with MP2's correction to quadruple zeta. A member may never have been made. The check that follows covers only the members that are marked as within it. On 30 measured exchange enthalpies (nearly all the mean, per ligand, of replacing all of a centre's halides, methyls or hydrides with HF or water), ωB97M-V is off by a mean of 5 kJ/mol (11%), and passes the marks that were set beforehand."], "members": [{"member": "Ta(NtBu)(NMe2)3 (X = NMe2, dimethylamido)", "ωB97M-V": 45.9, "PBE0-D3(BJ)": 49.7, "r²SCAN-D4": 53.3, "ωB97M(2)": 50.5, "CCSD(T)": 52.2}, {"member": "Ta(NtBu)(NEtMe)3 (X = NEtMe, ethylmethylamido)", "ωB97M-V": 47.3, "PBE0-D3(BJ)": 49.9, "r²SCAN-D4": 53.3, "ωB97M(2)": 52.2}, {"member": "Ta(NtBu)(NEt2)3 (X = NEt2, diethylamido)", "ωB97M-V": 49.7, "PBE0-D3(BJ)": 53.4, "r²SCAN-D4": 54.3, "ωB97M(2)": 54.6}], "agreement": {"margin": 4.0, "all methods": {"on_each_member's_sign": {"agree": 3, "disagree": 0}, "on_each_pair's_order": {"agree": 0, "disagree": 0, "too_close_to_tell": 3}}, "PBE0-D3(BJ) against ωB97M-V": {"on_each_member's_sign": {"agree": 3, "disagree": 0}, "on_each_pair's_order": {"agree": 0, "disagree": 0, "too_close_to_tell": 3}, "mean_difference": 3.37, "mean_absolute_difference_as_percent_of_the_mean_size": 7.1, "mean_absolute_difference_in_changes_between_members_as_percent_of_their_mean_size": null}, "r²SCAN-D4 against ωB97M-V": {"on_each_member's_sign": {"agree": 3, "disagree": 0}, "on_each_pair's_order": {"agree": 0, "disagree": 0, "too_close_to_tell": 3}, "mean_difference": 6.0, "mean_absolute_difference_as_percent_of_the_mean_size": 12.6, "mean_absolute_difference_in_changes_between_members_as_percent_of_their_mean_size": null}, "ωB97M(2) against ωB97M-V": {"on_each_member's_sign": {"agree": 3, "disagree": 0}, "on_each_pair's_order": {"agree": 0, "disagree": 0, "too_close_to_tell": 3}, "mean_difference": 4.8, "mean_absolute_difference_as_percent_of_the_mean_size": 10.1, "mean_absolute_difference_in_changes_between_members_as_percent_of_their_mean_size": null}}}, {"quantity": "the saddle point's enthalpy over the separate reactants at 298 K, in kJ/mol", "methods_and_checks": ["Single points, in Gaussian bases, on PBE0-D3(BJ) structures, with shared vibrational and spin–orbit terms. CCSD(T) is in a triple-zeta basis, with MP2's correction to quadruple zeta. A member may never have been made. The check that follows covers only the members that are marked as within it. A check on 9 measured activation energies (of β-hydride elimination from alkyls of B, Al and Ga, and of the decay of SiH4, Si2H6 and GeH4) missed its marks, as only 5 gave a saddle in PBE0. With ωB97M-V added for such saddles, 9 of the same cases give one, and ωB97M-V is off by a mean of 10 kJ/mol (6.3%), and most on Si2H6, whose saddle lies under its products. Its changes between like molecules are 83% off, and too few are clear for a verdict. Any complex of the two reactants isn't calculated here. Where a Lewis acid meets a base such as NH3 or H2O, the barrier from their complex can be higher by 100 kJ/mol or more."], "members": [{"member": "Ta(NtBu)(NEtMe)3 (X = NEtMe, ethylmethylamido)", "note": "In enthalpy the saddle lies below the separate products, so parting those takes more than this barrier.", "ωB97M-V": 41.4, "PBE0-D3(BJ)": 32.8, "r²SCAN-D4": 40.2, "ωB97M(2)": 38.7}, {"member": "Ta(NtBu)(NEt2)3 (X = NEt2, diethylamido)", "note": "PBE0-D3(BJ) gave no saddle here that could be followed down to both sides, so for this barrier the structures and vibrations of the saddle and the reactants are ωB97M-V's.", "ωB97M-V": 54.8, "PBE0-D3(BJ)": 47.8, "r²SCAN-D4": 54.8, "ωB97M(2)": 53.9}], "agreement": {"margin": 4.0, "all methods": {"on_each_member's_sign": {"agree": 2, "disagree": 0}, "on_each_pair's_order": {"agree": 1, "disagree": 0}}, "PBE0-D3(BJ) against ωB97M-V": {"on_each_member's_sign": {"agree": 2, "disagree": 0}, "on_each_pair's_order": {"agree": 1, "disagree": 0}, "mean_difference": -7.8, "mean_absolute_difference_as_percent_of_the_mean_size": 16.2, "mean_absolute_difference_in_changes_between_members_as_percent_of_their_mean_size": 11.9}, "r²SCAN-D4 against ωB97M-V": {"on_each_member's_sign": {"agree": 2, "disagree": 0}, "on_each_pair's_order": {"agree": 1, "disagree": 0}, "mean_difference": -0.6, "mean_absolute_difference_as_percent_of_the_mean_size": 1.2, "mean_absolute_difference_in_changes_between_members_as_percent_of_their_mean_size": 9.0}, "ωB97M(2) against ωB97M-V": {"on_each_member's_sign": {"agree": 2, "disagree": 0}, "on_each_pair's_order": {"agree": 1, "disagree": 0}, "mean_difference": -1.8, "mean_absolute_difference_as_percent_of_the_mean_size": 3.7, "mean_absolute_difference_in_changes_between_members_as_percent_of_their_mean_size": 13.4}}}]}